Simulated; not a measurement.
{"formula": "CaLa2NbO6", "space_group": "R-3", "property": "band gap", "method": {"name": "HSE06, without phonons or spin–orbit coupling", "program": "dft", "known_error": "In our one test on a magnet of a 4d or 5d metal HSE06's gap was about 2 eV wider than the measured one, and in 44 magnetic insulators of 3d metals it missed by 0.7 eV on average."}, "notes": ["The least direct gap is taken within one spin.", "HSE06's band edges were sought on its k-mesh, at points where the ground state's bands lie at or near their edges, and where its own levels pointed to a narrower gap. So a place that symmetry doesn't fix is usually taken from those bands, and is only rough.", "An atomic sphere holds only a third to three quarters of a 4d or 5d ion's spin.", "Coordinates of k are in the reciprocal axes of the conventional cell.", "The remaining notes are on the crystal's structure and ground state.", "r²SCAN can choose the wrong magnetic order, or give one to a crystal that really has none."], "caution": "The crystal's structure or ground state is in some doubt; see the notes after the results.", "structure": {"cell": {"a": 6, "c": 13.705}, "sites": [["Ca", "3a", 0, 0, 0], ["La", "6c", 0, 0, 0.2645], ["Nb", "3b", 0, 0, 0.5], ["O", "18f", 0.0294, 0.408, 0.2497]], "relaxed_in": "r²SCAN", "starting_structure": "a calculated one from the Alexandria database"}, "values": {"band_gap_eV": 1.76, "gap_type": "between opposite spins", "valence_top_at": "zone-boundary point k = (0, 0, 1.5)", "conduction_bottom_at": "Γ", "least_direct_gap_eV": 2.09, "least_direct_gap_at": "near k = (0.4, −0.05, 1.36)", "sizes_of_the_largest_moments_within_atomic_spheres_μB": {"Nb": 0.41}}, "ground_state": {"method": "r²SCAN", "program": "dft", "energy_above_hull_meV_per_atom": 74, "band_gap_eV": 0.81, "magnetic_order": "ferromagnetic", "kind_of_order_is_decided_in_this_method": false}, "notes_on_the_results": {"notes": ["The valence top is in the majority spin, and the conduction bottom in the other.", "The remaining notes are on the crystal's structure and ground state.", "The magnetic order is undecided, since the lowest states are too close to rank with confidence.", "The gap depends on the order: in r²SCAN and on the same k-points, another state, with opposed spins and no net moment, has a gap that is 0.14 eV wider."]}, "run_times": {"this_property": ["HSE06 single point with band energies (10 atoms, 4×4×4 k-mesh, bands at 1 k-point, spin-polarised): 21 s on 16 vCPUs (AMD EPYC)."]}}